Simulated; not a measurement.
{"formula": "BaAg2P4", "space_group": "Fddd", "property": "relaxed structure and formation energy", "method": {"name": "r²SCAN", "program": "dft", "known_error": "On compounds other than oxides and halides in our tests, it missed measured formation enthalpies by 0.06 eV per atom and volumes by 1.6% on average. Its competing phases and elements may have used any of our builds. Put on one zero, their energies agreed within 0.13 meV per atom in nine of ten, but about one magnetic run in fifty ended in another state."}, "notes": ["A learned potential took the relaxation's first steps, and DFT finished it. No distortion of lower symmetry was looked for, except any that an order of spins or orbitals brings, so the crystal may be unstable against one.", "The hull is built from a list of measured and predicted phases of these elements, in the same method. Most of those were relaxed by a learned potential and then loosely by DFT, which in a few left the potential's cell as it was.", "In our tests the cohesive energies of 22 transition metals missed by 0.4 eV per atom on average, and a compound carries its elements' errors in proportion.", "The states at the Fermi level are averaged over about 0.1 eV.", "The formation energy is relative to bcc Ba, fcc Ag and black P (measured enthalpies usually start from red P or else from white P, which lies higher)."], "structure": {"origin_choice": 2, "cell": {"a": 5.645, "b": 10.609, "c": 20.48}, "sites": [["Ba", "8a", 0.125, 0.125, 0.125], ["Ag", "16g", 0.125, 0.125, 0.5015], ["P", "32h", 0.0437, 0.3153, 0.5772]], "relaxed_in": "r²SCAN", "before_relaxation": {"source": "a calculated one, made by putting other elements into a structure from the Materials Project or the Crystallography Open Database and relaxing it with the learned potential PET-OMat", "space_group": "Fddd", "origin_choice": 2, "cell": {"a": 5.583, "b": 10.742, "c": 20.801}, "sites": [["Ba", "8a", 0.125, 0.125, 0.125], ["Ag", "16g", 0.125, 0.125, 0.5016], ["P", "32h", 0.0455, 0.3143, 0.5774]]}}, "values": {"formation_energy_eV_per_atom": -0.463, "energy_above_hull_meV_per_atom": 34, "cohesive_energy_eV_per_atom": 3.51, "band_gap_eV": 0.0, "states_at_fermi_level_per_eV_per_atom": 0.08, "unenhanced_sommerfeld_coefficient_mJ_per_K2_per_mol_of_atoms": 0.19, "density_g_per_cm3": 5.17, "volume_Å3_per_atom": 21.9, "magnetic_order": "none", "dimensions_of_bonding": 3, "is_polar": false, "nearest_neighbours_Å": {"P–P": 2.16, "Ag–P": 2.55, "Ba–P": 3.26}, "neighbours": {"Ba": "8 P (4 at 3.26 and 4 at 3.46 Å) [4 more P at 3.98 Å]", "Ag": "4 P (2 at 2.55 and 2 at 2.59 Å) and 2 Ag at 3.00 Å [AgP₄ tetrahedron, angles 102 to 116°]", "P": "2 P at 2.16 and 2.29 Å (111° apart), 2 Ag at 2.55 and 2.59 Å and 2 Ba at 3.26 and 3.46 Å"}, "shortest_distances_of_other_pairs_Å": {"Ba–Ag": 3.79}, "lowest_mixture_of_other_formulas": [{"formula": "Ba3P14", "space_group": "P2_1/c", "share_of_atoms": 0.486, "formation_energy_eV_per_atom": -0.629, "structure_is_from": "the Materials Project"}, {"formula": "Ag", "share_of_atoms": 0.286}, {"formula": "BaP3", "space_group": "C2/m", "share_of_atoms": 0.229, "formation_energy_eV_per_atom": -0.837, "structure_is_from": "the Materials Project"}], "energy_above_that_mixture_meV_per_atom": 34}, "notes_on_the_results": {"notes": ["Through its 8 P, Ba shares edges with 4 Ba, and corners with 16 Ag. Through its 4 P, Ag shares edges with 2 Ag, and corners with 8 Ba.", "Another structure of this formula, one built by analogy with a form of BaAu₂P₄, in space group Fddd too but with its atoms arranged differently, lies 96 meV per atom above the crystal.", "No moments survive from a start with parallel spins.", "It has no gap, as the valence and conduction bands overlap, by at least 0.53 eV."]}, "run_times": {"relaxation_and_ground_state": ["The learned potential PET-MAD, first guess at the structure, which DFT may not use (14 atoms): 16 s on 4 vCPUs (Intel Xeon).", "r²SCAN single point, 2 runs (14 atoms): 12 s (120 k-points, light settings) and 20 s (48 k-points, spin-polarised) on 4 vCPUs (AMD EPYC).", "r²SCAN single point, 2 runs (14 atoms): 5 s (120 k-points, spin-polarised, light settings) and 9 s (320 k-points) on 16 vCPUs (AMD EPYC).", "r²SCAN relaxation (14 atoms, 160 k-points, 6 steps): 15 s on 16 vCPUs (AMD EPYC).", "r²SCAN single point with band energies, 4 runs (14 atoms, 160 k-points): from 9 s (bands at 18 k-points) to 28 s (bands at 434 k-points) on 16 vCPUs (AMD EPYC), summing to 62 s.", "Together these used 27 vCPU-minutes."]}}